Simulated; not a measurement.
{"formula": "C24H30N6O6S2", "space_group": "P-1", "property": "electric field gradients and quadrupole couplings", "method": {"name": "r²SCAN+rVV10", "program": "dft", "known_error": "In our tests on 74 crystals, 83 quadrupole couplings of various elements lay typically 10% from the measured ones, and within 25% four times in five, though small ones can be far off."}, "notes": ["The gradients are for atoms at rest. Vzz is the tensor's principal value of largest size. A coupling is the size of eQVzz/h, for the isotope's tabulated quadrupole moment Q (Stone, IAEA, INDC(NDS)-0833, 2021). A site's number counts its element's sites in the structure's order.", "Our tests had no ²H, and no ¹⁴N in a molecule. Where water or a CH₃, NH₃ or NH₄ group turns, a measured coupling is an average, and can be far smaller.", "The remaining notes are on the crystal's structure and ground state.", "In a crystal of molecules, the gap in r²SCAN+rVV10 was typically 35 to 45% narrower than by G₀W₀ in our tests."], "structure": {"cell": {"a": 6.09, "b": 7.067, "c": 14.943, "alpha": 83.96, "beta": 81.52, "gamma": 83.61}, "sites": [["C", "2i", 0.0132, 0.2335, 0.086], ["C", "2i", 0.0542, 0.9527, 0.5892], ["C", "2i", 0.1609, 0.9726, 0.4256], ["C", "2i", 0.1121, 0.8998, 0.6835], ["C", "2i", 0.2137, 0.9263, 0.5132], ["C", "2i", 0.2522, 0.4822, 0.3555], ["C", "2i", 0.2968, 0.4167, 0.5169], ["C", "2i", 0.326, 0.5588, 0.2701], ["C", "2i", 0.3416, 0.3524, 0.6784], ["C", "2i", 0.3748, 0.4883, 0.4288], ["C", "2i", 0.4171, 0.4268, 0.5885], ["C", "2i", 0.4681, 0.3586, 0.7463], ["H", "2i", 0.0198, 0.9461, 0.0879], ["H", "2i", 0.0538, 0.5131, 0.0901], ["H", "2i", 0.0081, 0.9877, 0.7325], ["H", "2i", 0.0972, 0.4159, 0.3693], ["H", "2i", 0.0864, 0.7505, 0.7067], ["H", "2i", 0.1416, 0.3498, 0.5295], ["H", "2i", 0.1839, 0.2902, 0.6923], ["H", "2i", 0.2314, 0.5551, 0.2146], ["H", "2i", 0.2887, 0.9501, 0.3677], ["H", "2i", 0.2734, 0.0285, 0.0941], ["H", "2i", 0.2922, 0.3708, 0.05], ["H", "2i", 0.2873, 0.6042, 0.9108], ["H", "2i", 0.3003, 0.8514, 0.8905], ["H", "2i", 0.287, 0.9155, 0.6869], ["H", "2i", 0.3822, 0.869, 0.5229], ["O", "2i", 0.1353, 0.2736, 0.8685], ["O", "2i", 0.4699, 0.0511, 0.8576], ["O", "2i", 0.4736, 0.3568, 0.9193], ["N", "2i", 0.1147, 0.0579, 0.0792], ["N", "2i", 0.1348, 0.3808, 0.0831], ["N", "2i", 0.2079, 0.7377, 0.904], ["S", "2i", 0.3799, 0.2527, 0.8565]], "relaxed_in": "r²SCAN+rVV10", "starting_structure": "a measured one from the Crystallography Open Database"}, "values": {"sites": {"C1": {"Vzz_1e21_V_per_m2": 2.88, "asymmetry": 0.08}, "C2": {"Vzz_1e21_V_per_m2": 2.8, "asymmetry": 0.38}, "C3": {"Vzz_1e21_V_per_m2": 2.71, "asymmetry": 0.22}, "C4": {"Vzz_1e21_V_per_m2": 0.6, "asymmetry": 0.47}, "C5": {"Vzz_1e21_V_per_m2": 2.8, "asymmetry": 0.15}, "C6": {"Vzz_1e21_V_per_m2": 2.98, "asymmetry": 0.26}, "C7": {"Vzz_1e21_V_per_m2": 2.84, "asymmetry": 0.11}, "C8": {"Vzz_1e21_V_per_m2": 2.88, "asymmetry": 0.41}, "C9": {"Vzz_1e21_V_per_m2": 2.93, "asymmetry": 0.13}, "C10": {"Vzz_1e21_V_per_m2": 2.9, "asymmetry": 0.2}, "C11": {"Vzz_1e21_V_per_m2": 2.81, "asymmetry": 0.18}, "C12": {"Vzz_1e21_V_per_m2": -2.13, "asymmetry": 0.44}, "H1": {"Vzz_1e21_V_per_m2": 3.23, "asymmetry": 0.19, "isotope": "2H", "quadrupole_coupling_size_MHz": 0.223, "highest_NQR_line_MHz": 0.178}, "H2": {"Vzz_1e21_V_per_m2": 3.23, "asymmetry": 0.19, "isotope": "2H", "quadrupole_coupling_size_MHz": 0.223, "highest_NQR_line_MHz": 0.178}, "H3": {"Vzz_1e21_V_per_m2": 2.78, "asymmetry": 0.03, "isotope": "2H", "quadrupole_coupling_size_MHz": 0.192, "highest_NQR_line_MHz": 0.146}, "H4": {"Vzz_1e21_V_per_m2": 2.86, "asymmetry": 0.06, "isotope": "2H", "quadrupole_coupling_size_MHz": 0.198, "highest_NQR_line_MHz": 0.151}, "H5": {"Vzz_1e21_V_per_m2": 2.78, "asymmetry": 0.03, "isotope": "2H", "quadrupole_coupling_size_MHz": 0.192, "highest_NQR_line_MHz": 0.146}, "H6": {"Vzz_1e21_V_per_m2": 2.8, "asymmetry": 0.08, "isotope": "2H", "quadrupole_coupling_size_MHz": 0.193, "highest_NQR_line_MHz": 0.149}, "H7": {"Vzz_1e21_V_per_m2": 2.84, "asymmetry": 0.06, "isotope": "2H", "quadrupole_coupling_size_MHz": 0.196, "highest_NQR_line_MHz": 0.15}, "H8": {"Vzz_1e21_V_per_m2": 2.87, "asymmetry": 0.07, "isotope": "2H", "quadrupole_coupling_size_MHz": 0.198, "highest_NQR_line_MHz": 0.152}, "H9": {"Vzz_1e21_V_per_m2": 2.85, "asymmetry": 0.07, "isotope": "2H", "quadrupole_coupling_size_MHz": 0.197, "highest_NQR_line_MHz": 0.151}, "H10": {"Vzz_1e21_V_per_m2": 3.14, "asymmetry": 0.2, "isotope": "2H", "quadrupole_coupling_size_MHz": 0.217, "highest_NQR_line_MHz": 0.174}, "H11": {"Vzz_1e21_V_per_m2": 3.53, "asymmetry": 0.18, "isotope": "2H", "quadrupole_coupling_size_MHz": 0.244, "highest_NQR_line_MHz": 0.194}, "H12": {"Vzz_1e21_V_per_m2": 3.33, "asymmetry": 0.19, "isotope": "2H", "quadrupole_coupling_size_MHz": 0.23, "highest_NQR_line_MHz": 0.183}, "H13": {"Vzz_1e21_V_per_m2": 3.11, "asymmetry": 0.22, "isotope": "2H", "quadrupole_coupling_size_MHz": 0.215, "highest_NQR_line_MHz": 0.173}, "H14": {"Vzz_1e21_V_per_m2": 2.79, "asymmetry": 0.03, "isotope": "2H", "quadrupole_coupling_size_MHz": 0.193, "highest_NQR_line_MHz": 0.146}, "H15": {"Vzz_1e21_V_per_m2": 2.85, "asymmetry": 0.06, "isotope": "2H", "quadrupole_coupling_size_MHz": 0.197, "highest_NQR_line_MHz": 0.151}, "O1": {"Vzz_1e21_V_per_m2": 12.4, "asymmetry": 0.06, "isotope": "17O", "quadrupole_coupling_size_MHz": 7.68, "highest_NQR_line_MHz": 2.3}, "O2": {"Vzz_1e21_V_per_m2": 12.4, "asymmetry": 0.08, "isotope": "17O", "quadrupole_coupling_size_MHz": 7.68, "highest_NQR_line_MHz": 2.3}, "O3": {"Vzz_1e21_V_per_m2": 12.1, "asymmetry": 0.06, "isotope": "17O", "quadrupole_coupling_size_MHz": 7.5, "highest_NQR_line_MHz": 2.25}, "N1": {"Vzz_1e21_V_per_m2": -7.46, "asymmetry": 0.45, "Vzz_axis": "at 81° to the line to its nearest atom, an H", "isotope": "14N", "quadrupole_coupling_size_MHz": 3.69, "highest_NQR_line_MHz": 3.18}, "N2": {"Vzz_1e21_V_per_m2": -8.17, "asymmetry": 0.35, "Vzz_axis": "at 82° to the line to its nearest atom, an H", "isotope": "14N", "quadrupole_coupling_size_MHz": 4.04, "highest_NQR_line_MHz": 3.38}, "N3": {"Vzz_1e21_V_per_m2": -7.68, "asymmetry": 0.4, "Vzz_axis": "at 89° to the line to its nearest atom, an H", "isotope": "14N", "quadrupole_coupling_size_MHz": 3.8, "highest_NQR_line_MHz": 3.23}, "S": {"Vzz_1e21_V_per_m2": -1.45, "asymmetry": 0.34, "isotope": "33S", "quadrupole_coupling_size_MHz": 2.43, "highest_NQR_line_MHz": 1.24}}}, "ground_state": {"method": "r²SCAN+rVV10", "program": "dft", "energy_above_hull_meV_per_atom": 135, "magnetic_order": "none"}, "notes_on_the_results": {"notes": ["By Löwdin's projections, N1's p orbital along the axis of Vzz holds 1.67 electrons, and the two across it 1.29 each on average; N2's p orbital along the axis of Vzz holds 1.69 electrons, and the two across it 1.28 each on average; N3's p orbital along the axis of Vzz holds 1.67 electrons, and the two across it 1.29 each on average. These counts move charge from anions to cations, so they compare only between sites with like neighbours, and to about 0.03 electron. In our tests such counts followed large changes of a gradient, but not always those of about 10%."]}, "run_times": {"this_property": ["r²SCAN+rVV10 single point with electric field gradients (68 atoms, 72 k-points): 31 s on 16 vCPUs (AMD EPYC).", "r²SCAN+rVV10 single point (68 atoms, 72 k-points): 60 s on 16 vCPUs (AMD EPYC).", "Together these used 24 vCPU-minutes."]}}